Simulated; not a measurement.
{"formula": "Sr3B6O11F2", "space_group": "P2_1", "property": "point defect", "of": {"defect": "F on O's site", "site": ["O", "2a", 0.3075, 0.0237, 0.692]}, "method": {"name": "DD-RSH-CAM supercell at one k-point, with the atoms held where r²SCAN left them after a search in PBEsol, and corrected for its size", "program": "VASP 6.6.1, with our DFT code for the band gap and the permittivities, and pydefect 0.10.1 for the correction"}, "notes": ["In our tests on nine oxides of Zn, Cd or main-group metals, DD-RSH-CAM's gap was always wider than the measured one, by 0.7 eV on average. So this gap may be too wide, and levels may lie nearer one edge or both than is given.", "The remaining notes are on the crystal's structure and ground state.", "The gap in r²SCAN is typically 20 to 30% too narrow, by our tests."], "caution": "Some of these results are doubtful; see the notes after them.", "values": {"host_band_gap_eV": 9.82, "stable_charges": [1, -1], "transition_levels": [{"charges": "+1/-1", "above_valence_band_eV": 7.13, "below_conduction_band_eV": 2.69}]}, "structure": {"cell": {"a": 6.386, "b": 8.251, "c": 9.391, "beta": 101.55}, "sites": [["Sr", "2a", 0.0192, 0, 0.2369], ["Sr", "2a", 0.4354, 0.6391, 0.4683], ["Sr", "2a", 0.4536, 0.1555, 0.9474], ["B", "2a", 0.0094, 0.3154, 0.4439], ["B", "2a", 0.0698, 0.6382, 0.1436], ["B", "2a", 0.1044, 0.8607, 0.9369], ["B", "2a", 0.1078, 0.0988, 0.6272], ["B", "2a", 0.27, 0.3782, 0.2101], ["B", "2a", 0.3289, 0.8543, 0.7334], ["O", "2a", 0.0135, 0.1935, 0.7277], ["O", "2a", 0.0518, 0.4772, 0.4487], ["O", "2a", 0.0779, 0.0367, 0.9571], ["O", "2a", 0.0881, 0.292, 0.1628], ["O", "2a", 0.136, 0.7843, 0.079], ["O", "2a", 0.1622, 0.2111, 0.5148], ["O", "2a", 0.1809, 0.7518, 0.6281], ["O", "2a", 0.2726, 0.5435, 0.2003], ["O", "2a", 0.2959, 0.8265, 0.8785], ["O", "2a", 0.3075, 0.0237, 0.692], ["O", "2a", 0.4518, 0.295, 0.2727], ["F", "2a", 0.3357, 0.4404, 0.9021], ["F", "2a", 0.3722, 0.9209, 0.3884]], "relaxed_in": "r²SCAN", "starting_structure": "a measured one from the Crystallography Open Database"}, "ground_state": {"method": "r²SCAN", "program": "our DFT code", "energy_above_hull_meV_per_atom": 0, "magnetic_order": "none"}, "notes_on_the_results": {"notes": ["Charges from +1 to −1 were calculated, in a supercell of 88 atoms whose images lie 10.2 Å apart. There, at one mean-value k-point, away from Γ, VASP relaxed 14 defect structures with PBEsol, and then, with r²SCAN, the best at each charge that the defect held. A relaxation stops, often at its first step in the second functional, once it is predicted to gain under 4 meV more in the first or 8 meV in the second, and that gain is counted. One that runs out of steps may have up to 50 meV left. The size correction (after Kumagai and Oba) uses a static permittivity of 7.3 to 8.6 by axis. Of three sites it is on the one that is lowest at a charge of +1, by 0.40 and 0.62 eV in PBEsol. Its other charges were started only there, and on another site its levels may differ. Of the eleven sites that O has, only three were calculated.", "VASP then ran DD-RSH-CAM on three of the defect's structures and on the perfect cell, with the atoms held. Those are the states that were stable in r²SCAN or might become so, and the hybrid hasn't tested any other charge. The valence-band top is the perfect cell's highest level, moved by r²SCAN's step from its k-point to the true top, and the gap of 9.8 eV is DD-RSH-CAM's by our DFT code. DD-RSH-CAM's share of exact exchange falls from 100% at short range to 38% at long range, which is the inverse of the crystal's electronic permittivity, and is half way between at 0.3 Å.", "As the Fermi level rises through the gap, the defect's charge goes from +1 to −1. (+1/−1) lies 7.13 eV above the valence-band top and 2.69 eV below the conduction-band bottom. It takes more than one electron at once (negative U), and there the charge 0 lies 1.45 eV higher.", "Counting from the valence-band top, the study from r²SCAN's energies, in HSE06's gap of 7.2 eV, has (+1/−1) at 5.02 eV. That puts (+1/−1) 2.23 eV below HSE06's conduction-band bottom.", "At a charge of +1, it has 1 B at 1.50 Å, where O had 2 B at 1.44 Å (of which 1 B is now 2.03 Å away). At a charge of −1, it has 3 Sr at 2.39 to 2.87 Å, 2 F at 2.54 to 2.59 Å, 2 O at 2.61 to 2.75 Å and 1 B at 2.87 Å, where O had 2 B at 1.44 Å, 2 O at 2.33 to 2.42 Å and 1 Sr at 2.62 Å (of which 1 B is now 3.74 Å away), and lies 2.6 Å off the site.", "At a charge of +1, DD-RSH-CAM leaves a force of 0.8 eV/Å, net of any in the perfect cell, on an atom, so that state might gain up to some tenths of an eV by relaxing.", "At a charge of −1 it has moved so far that it is really an interstitial beside a vacancy. Only the nearest neighbours are listed, so longer bonds may be left out."], "on_the_method": {"known_error": "This sort of defect wasn't checked systematically, but donors' levels deeper than 0.1 eV were 0.4 eV from measured ones on average, and anion vacancies' 0.2 eV."}}, "run_times": {"this_property": ["Our DFT code, r²SCAN DFPT permittivity and Born charges with their ground state (44 atoms, 24 k-points, further k-points of its own for the field's response): 38 s on 16 vCPUs (AMD EPYC).", "Our DFT code, RPA@r²SCAN dielectric matrix at one q-point with its ground state (44 atoms, 2 k-points, 2,022 empty bands, 150 eV screening cutoff): 2.1 min on 16 vCPUs (Intel Xeon).", "Our DFT code, DD-RSH-CAM single point (44 atoms, 12 k-points): 2.1 min on 16 vCPUs (Intel Xeon).", "Our DFT code, r²SCAN single point (44 atoms, 24 k-points): 37 s on 4 vCPUs (Intel Xeon 6975P-C).", "Our DFT code, HSE06 single point (44 atoms, 12 k-points): 64 s on 16 vCPUs (AMD EPYC).", "Our DFT code, r²SCAN single point with band energies (44 atoms, 36 k-points, bands at 4 k-points): 10 s on 16 vCPUs (AMD EPYC).", "Our DFT code, r²SCAN DFPT Γ-point phonons, permittivity and Born charges with their ground state (44 atoms, 24 k-points, further k-points of its own for the field's response): 3.6 min on 16 vCPUs (AMD EPYC).", "pydefect, finite-size charge corrections, 15 runs: 2 to 3 s each on 4 vCPUs, summing to 35 s.", "Its runs, timed or not, include those on the perfect crystal, and the semilocal search for the defect's structures."]}}